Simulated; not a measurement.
{"formula": "Sr4PtO6", "space_group": "R-3c", "property": "band gap under pressure", "method": {"name": "r²SCAN, from cells of slightly less and more volume with the shape and atoms relaxed, at 0 K", "program": "dft", "known_error": "In our tests of r²SCAN on nine mostly stiff crystals without moments, the gap's dE/d ln V was on average 1.0 eV from the measured one and its dE/dP 7 meV per GPa, though a soft crystal's error per GPa can be many times that."}, "notes": ["The slopes leave out spin–orbit coupling, which can change them.", "The remaining notes are on the crystal's structure and ground state.", "In our tests on compounds of Rh, Ir, Pd, Pt or Au with oxygen or a halogen, the gap in r²SCAN was typically 30 to 50% narrower than HSE06's, which may itself be too wide."], "structure": {"cell": {"a": 9.749, "c": 11.913}, "sites": [["Sr", "6a", 0, 0, 0.25], ["Sr", "18e", 0.368, 0, 0.25], ["Pt", "6b", 0, 0, 0], ["O", "36f", 0.0272, 0.1852, 0.4]], "relaxed_in": "r²SCAN", "starting_structure": "a measured one from the Crystallography Open Database"}, "values": {"gap_slope_with_pressure_meV_per_GPa": 9.7, "gap_slope_with_log_volume_eV": -1.02, "least_direct_gap_slope_with_log_volume_eV": -1.02, "hydrostatic_bulk_modulus_GPa": 105}, "ground_state": {"method": "r²SCAN", "program": "dft", "energy_above_hull_meV_per_atom": 0, "band_gap_eV": 2.66, "band_gap_with_spin_orbit_eV": 2.62, "magnetic_order": "none"}, "notes_on_the_results": {"notes": ["With 2% less and more volume (steps of 0.02 in ln V), and the shape and atoms relaxed, the pressure changes by +2.19 and −1.99 GPa, which is a bulk modulus of 105 GPa. Each 1% of volume changes a by 0.37% and c by 0.26%.", "The r²SCAN gap changes by +20 meV when squeezed and by −20 meV when stretched, so dE/d ln V is −1.02 eV and dE/dP is 9.7 meV per GPa.", "The gap stays direct, so the least direct gap has nearly the same slope."]}, "run_times": {"this_property": ["r²SCAN relaxation in a fixed cell, 5 runs (22 atoms, 128 k-points): from 8 s (1 step) to 15 s (4 steps) on 16 vCPUs (AMD EPYC), summing to 58 s.", "r²SCAN single point with band energies, 3 runs (22 atoms, 32 k-points, bands at 24 k-points): 13 to 20 s each on 4 vCPUs (AMD EPYC), summing to 46 s.", "Together these used 19 vCPU-minutes."]}}